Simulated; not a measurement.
{"formula": "MoF5", "space_group": "C2/m", "property": "cell", "units": {"volume": "Å³ per atom", "a": "Å", "b": "Å", "c": "Å", "β": "degrees"}, "notes": ["A calculated cell leaves out zero-point and thermal expansion, unless its method names them.", "The starting structure is a calculated one from the Materials Project, with 24 atoms in the primitive cell.", "The ground states with a U are in r²SCAN+U+rVV10 (U = 2.7 eV on Mo) and PBE+U (U = 4.38 eV on Mo).", "Each ground state has the lowest of a few collinear magnetic orders, which needn't be the real crystal's.", "A method without structure_from relaxed the crystal itself. Its time sums all of its runs on this crystal, with any search of magnetic orders. A method with structure_from starts from that ground state, whose runs its time leaves out, and so does one with relaxed_again_from, which then relaxes the crystal by its own method. Runs on elements and free atoms, which many crystals share, are mostly left out too. Machines differ, so like runs' times can differ severalfold. K-points are counted before symmetry."], "caution": "Some of these results are doubtful; see the notes after them.", "calculated": {"learned potentials": [{"method": "PET-OMATPES (a learned potential that was trained on r²SCAN), at its own relaxed structure and not DFT's", "program": "UPET 0.3.1; MACE 0.3.16; ASE 3.30", "calculation": "a look by learned potentials", "notes": ["If its parts are held together only weakly, the volume can be far off, since the energy then changes little with the gaps between them and no potential has dispersion."], "values": {"volume": 13.62}, "vCPU_hours": 0.87, "longest_run": "The learned potentials MACE-MPA-0, PET-MAD, PET-OMat and PET-OMATPES, relaxation in each (40 atoms): 1.8 min on 4 vCPUs (AMD EPYC)"}], "the local density approximation": [{"method": "LDA", "program": "our DFT code", "notes": ["The ground state's runs didn't search the filling of the open d or f shell, so a state of lower energy, perhaps with a gap, may have been missed."], "values": {"volume": 12.75, "a": 9.197, "b": 13.838, "c": 4.861, "β": 98.34}, "magnetic_order": "ferrimagnetic", "vCPU_hours": 17, "longest_run": "Our DFT code, LDA relaxation (48 atoms, 64 k-points, spin-polarised, 6 steps): 7.4 min on 32 vCPUs (AMD EPYC)"}], "GGAs": [{"method": "BLYP", "program": "our DFT code", "caution": "Some of these results are doubtful; see the notes after them.", "values": {"volume": 60.98, "a": 14.208, "b": 20.071, "c": 10.542, "β": 76.83}, "magnetic_order": "ferrimagnetic", "vCPU_hours": 9.4, "longest_run": "Our DFT code, BLYP relaxation, unconverged (24 atoms, 120 k-points, spin-polarised, 30 steps): 6.8 min on 16 vCPUs (AMD EPYC)"}, {"method": "PBE", "program": "VASP 6.6.1", "caution": "Some of these results are doubtful; see the notes after them.", "values": {"volume": 19.89, "a": 10.471, "b": 14.897, "c": 6.128, "β": 86.9}, "magnetic_order": "ferrimagnetic"}, {"method": "PBE", "program": "our DFT code", "caution": "Some of these results are doubtful; see the notes after them.", "values": {"volume": 19.79, "a": 10.497, "b": 14.817, "c": 6.118, "β": 86.77}, "magnetic_order": "ferrimagnetic", "vCPU_hours": 3.0, "longest_run": "Our DFT code, PBE relaxation (24 atoms, 120 k-points, spin-polarised, 16 steps): 64 s on 16 vCPUs (AMD EPYC)"}, {"method": "PBEsol", "program": "our DFT code", "caution": "Some of these results are doubtful; see the notes after them.", "values": {"volume": 19.05, "a": 10.188, "b": 14.574, "c": 6.164, "β": 87.48}, "magnetic_order": "ferrimagnetic", "vCPU_hours": 2.6, "longest_run": "Our DFT code, PBEsol relaxation (24 atoms, 120 k-points, spin-polarised, 15 steps): 81 s on 16 vCPUs (AMD EPYC)"}, {"method": "PBEsol", "program": "VASP 6.6.1", "caution": "Some of these results are doubtful; see the notes after them.", "values": {"volume": 18.97, "a": 10.174, "b": 14.61, "c": 6.13, "β": 87.82}, "magnetic_order": "ferrimagnetic"}, {"method": "revPBE", "program": "our DFT code", "caution": "Some of these results are doubtful; see the notes after them.", "values": {"volume": 26.15, "a": 11.861, "b": 15.582, "c": 6.889, "β": 80.39}, "magnetic_order": "ferrimagnetic", "vCPU_hours": 4.8, "longest_run": "Our DFT code, revPBE relaxation (24 atoms, 120 k-points, spin-polarised, 30 steps): 4.2 min on 16 vCPUs (AMD EPYC)"}, {"method": "RPBE", "program": "our DFT code", "caution": "Some of these results are doubtful; see the notes after them.", "values": {"volume": 21.96, "a": 11.274, "b": 14.897, "c": 6.349, "β": 81.33}, "magnetic_order": "ferrimagnetic", "vCPU_hours": 2.5, "longest_run": "Our DFT code, RPBE relaxation (24 atoms, 120 k-points, spin-polarised, 20 steps): 2.3 min on 16 vCPUs (AMD EPYC)"}], "GGAs with dispersion forces": [{"method": "BEEF-vdW", "program": "VASP 6.6.1", "values": {"volume": 15.92, "a": 9.836, "b": 14.536, "c": 5.355, "β": 93.73}, "magnetic_order": "ferrimagnetic"}, {"method": "optB86b-vdW", "program": "VASP 6.6.1", "values": {"volume": 14.29, "a": 9.529, "b": 14.274, "c": 5.083, "β": 97.25}, "magnetic_order": "ferrimagnetic"}, {"method": "optB88-vdW", "program": "VASP 6.6.1", "values": {"volume": 14.08, "a": 9.493, "b": 14.25, "c": 5.043, "β": 97.76}, "magnetic_order": "ferrimagnetic"}, {"method": "PBE+D3", "program": "our DFT code", "caution": "Some of these results are doubtful; see the notes after them.", "values": {"volume": 15.31, "a": 9.707, "b": 14.393, "c": 5.279, "β": 94.79}, "magnetic_order": "ferrimagnetic", "vCPU_hours": 3.2, "longest_run": "Our DFT code, PBE+D3 relaxation (24 atoms, 120 k-points, spin-polarised, 10 steps): 3.6 min on 16 vCPUs (Intel Xeon)"}, {"method": "rev-vdW-DF2", "program": "VASP 6.6.1", "values": {"volume": 14.71, "a": 9.606, "b": 14.327, "c": 5.163, "β": 96.25}, "magnetic_order": "ferrimagnetic"}, {"method": "revPBE+D3", "program": "our DFT code", "caution": "Some of these results are doubtful; see the notes after them.", "values": {"volume": 15.52, "a": 9.754, "b": 14.525, "c": 5.281, "β": 95.41}, "magnetic_order": "ferrimagnetic", "vCPU_hours": 3.1, "longest_run": "Our DFT code, revPBE+D3 relaxation (48 atoms, 64 k-points, spin-polarised, 2 steps): 2.7 min on 16 vCPUs (Intel Xeon)"}, {"method": "rVV10", "program": "VASP 6.6.1", "values": {"volume": 14.05, "a": 9.493, "b": 14.267, "c": 5.028, "β": 98.13}, "magnetic_order": "ferrimagnetic"}, {"method": "vdW-DF-cx", "program": "VASP 6.6.1", "values": {"volume": 15.65, "a": 9.759, "b": 14.463, "c": 5.34, "β": 94.46}, "magnetic_order": "ferrimagnetic"}, {"method": "vdW-DF2", "program": "VASP 6.6.1", "values": {"volume": 14.9, "a": 9.667, "b": 14.482, "c": 5.147, "β": 96.92}, "magnetic_order": "ferrimagnetic"}, {"method": "vdW-DF3-opt2", "program": "VASP 6.6.1", "values": {"volume": 14.18, "a": 9.501, "b": 14.229, "c": 5.075, "β": 97.18}, "magnetic_order": "ferrimagnetic"}], "meta-GGAs": [{"method": "LAK", "program": "VASP 6.6.1", "values": {"volume": 13.36, "a": 9.369, "b": 14.094, "c": 4.916, "β": 98.96}, "magnetic_order": "ferrimagnetic"}, {"method": "MS2", "program": "VASP 6.6.1", "values": {"volume": 16.56, "a": 9.851, "b": 14.401, "c": 5.606, "β": 91.97}, "magnetic_order": "ferrimagnetic"}, {"method": "OFR2", "program": "VASP 6.6.1", "values": {"volume": 14.07, "a": 9.484, "b": 14.19, "c": 5.057, "β": 97.07}, "magnetic_order": "antiferromagnetic"}, {"method": "r²SCAN", "program": "our DFT code", "values": {"volume": 14.6, "a": 9.593, "b": 14.275, "c": 5.151, "β": 96.53}, "magnetic_order": "ferrimagnetic", "vCPU_hours": 2.4, "longest_run": "Our DFT code, r²SCAN single point (48 atoms, 3×3×3 k-mesh, spin-polarised, light settings): 32 s on 16 vCPUs (Intel Xeon)"}, {"method": "r²SCAN", "program": "VASP 6.6.1", "values": {"volume": 14.57, "a": 9.584, "b": 14.262, "c": 5.15, "β": 96.48}, "magnetic_order": "ferrimagnetic"}, {"method": "r²SCAN", "program": "ABINIT 10.8.3", "values": {"volume": 14.59, "a": 9.598, "b": 14.302, "c": 5.137, "β": 96.85}, "magnetic_order": "ferrimagnetic"}, {"method": "r²SCAN+D3", "program": "our DFT code", "caution": "Some of these results are doubtful; see the notes after them.", "values": {"volume": 13.76, "a": 9.437, "b": 14.142, "c": 4.996, "β": 97.96}, "magnetic_order": "ferrimagnetic", "vCPU_hours": 3.0, "longest_run": "Our DFT code, r²SCAN+D3 relaxation (48 atoms, 4×4×4 k-mesh, spin-polarised, 2 steps): 83 s on 16 vCPUs (Intel Xeon)"}, {"method": "r²SCAN+D4", "program": "our DFT code", "values": {"volume": 13.91, "a": 9.468, "b": 14.171, "c": 5.024, "β": 97.7}, "magnetic_order": "ferrimagnetic", "vCPU_hours": 2.7, "longest_run": "Our DFT code, r²SCAN+D4 relaxation (24 atoms, 54 k-points, spin-polarised, 7 steps): 83 s on 16 vCPUs (Intel Xeon)"}, {"method": "r²SCAN+rVV10", "program": "our DFT code", "values": {"volume": 13.32, "a": 9.353, "b": 14.065, "c": 4.92, "β": 98.83}, "magnetic_order": "ferrimagnetic", "vCPU_hours": 2.3, "longest_run": "Our DFT code, r²SCAN+rVV10 relaxation (48 atoms, 3×3×3 k-mesh, spin-polarised, 7 steps): 38 s on 16 vCPUs (AMD EPYC)"}, {"method": "r²SCAN-L", "program": "VASP 6.6.1", "values": {"volume": 14.53, "a": 9.572, "b": 14.315, "c": 5.126, "β": 96.84}, "magnetic_order": "antiferromagnetic"}, {"method": "SCAN", "program": "VASP 6.6.1", "values": {"volume": 14.16, "a": 9.489, "b": 14.135, "c": 5.107, "β": 97.22}, "magnetic_order": "ferrimagnetic"}], "functionals with a Hubbard U": [{"method": "PBE+U", "program": "our DFT code", "caution": "Some of these results are doubtful; see the notes after them.", "values": {"volume": 19.78, "a": 10.442, "b": 14.878, "c": 6.117, "β": 87.44}, "magnetic_order": "ferrimagnetic", "vCPU_hours": 2.5, "longest_run": "Our DFT code, PBE+U relaxation (48 atoms, 12 k-points, spin-polarised, 10 steps): 1.7 min on 16 vCPUs (Intel Xeon)"}, {"method": "r²SCAN+U+rVV10", "program": "our DFT code", "values": {"volume": 13.34, "a": 9.359, "b": 14.082, "c": 4.917, "β": 98.99}, "magnetic_order": "ferrimagnetic", "vCPU_hours": 2.3, "longest_run": "Our DFT code, r²SCAN+U+rVV10 search for the lowest filling of the orbitals (24 atoms, 9 k-points, spin-polarised, light settings): 2.8 min on 4 vCPUs (AMD EPYC)"}], "hybrid functionals": [{"method": "B3LYP", "program": "our DFT code", "caution": "Some of these results are doubtful; see the notes after them.", "values": {"volume": 31.65, "a": 11.383, "b": 15.086, "c": 8.874, "β": 85.51}, "magnetic_order": "ferrimagnetic", "vCPU_hours": 19, "longest_run": "Our DFT code, B3LYP relaxation (24 atoms, 24 k-points, spin-polarised, 24 steps): 27 min on 16 vCPUs (Intel Xeon)"}, {"method": "HSE06", "program": "our DFT code", "caution": "Some of these results are doubtful; see the notes after them.", "values": {"volume": 19.3, "a": 10.376, "b": 14.674, "c": 6.091, "β": 87.48}, "magnetic_order": "ferrimagnetic", "vCPU_hours": 11, "longest_run": "Our DFT code, HSE06 relaxation (24 atoms, 24 k-points, spin-polarised, 18 steps): 10 min on 16 vCPUs (Intel Xeon)"}, {"method": "HSE06+D3", "program": "our DFT code", "caution": "Some of these results are doubtful; see the notes after them.", "values": {"volume": 14.5, "a": 9.56, "b": 14.209, "c": 5.147, "β": 95.53}, "magnetic_order": "ferrimagnetic", "vCPU_hours": 7.7, "longest_run": "Our DFT code, HSE06+D3 relaxation (24 atoms, 36 k-points, spin-polarised, 9 steps): 3.7 min on 16 vCPUs (AMD EPYC)"}, {"method": "HSEsol", "program": "our DFT code", "caution": "Some of these results are doubtful; see the notes after them.", "values": {"volume": 18.41, "a": 10.135, "b": 14.46, "c": 6.03, "β": 88.79}, "magnetic_order": "ferrimagnetic", "vCPU_hours": 62, "longest_run": "Our DFT code, HSEsol relaxation (24 atoms, 24 k-points, spin-polarised, 20 steps): 2.1 h on 16 vCPUs (Intel Xeon)"}, {"method": "PBE0", "program": "our DFT code", "caution": "Some of these results are doubtful; see the notes after them.", "values": {"volume": 19.33, "a": 10.372, "b": 14.681, "c": 6.098, "β": 87.46}, "magnetic_order": "ferrimagnetic", "vCPU_hours": 16, "longest_run": "Our DFT code, PBE0 relaxation (24 atoms, 24 k-points, spin-polarised, 14 steps): 16 min on 16 vCPUs (Intel Xeon)"}, {"method": "r²SCAN0", "program": "our DFT code", "values": {"volume": 14.84, "a": 9.622, "b": 14.225, "c": 5.227, "β": 95.37}, "magnetic_order": "ferrimagnetic", "vCPU_hours": 8.7, "longest_run": "Our DFT code, r²SCAN0 single point (24 atoms, 24 k-points, spin-polarised): 4.7 min on 16 vCPUs (Intel Xeon)"}, {"method": "r²SCANh", "program": "our DFT code", "values": {"volume": 14.69, "a": 9.606, "b": 14.257, "c": 5.177, "β": 96.08}, "magnetic_order": "ferrimagnetic", "vCPU_hours": 8.7, "longest_run": "Our DFT code, r²SCANh single point (24 atoms, 24 k-points, spin-polarised): 6.2 min on 16 vCPUs (Intel Xeon)"}]}, "without_a_value": [{"methods": ["AM05 in VASP", "revTPSS in VASP"], "why": "It gave no result. It was stopped before it finished."}], "notes_on_the_results": {"notes_on_several_methods": [{"methods": ["BLYP", "PBE", "PBEsol", "revPBE", "RPBE", "PBE+U", "B3LYP", "HSE06", "HSEsol", "PBE0"], "note": "Its relaxation moved far from the starting structure, so its bonding may differ from the real crystal's."}, {"methods": ["BLYP", "PBE", "PBEsol", "revPBE", "RPBE", "PBE+U", "B3LYP", "HSE06", "HSEsol", "PBE0"], "note": "Its layers, chains or molecules are all but unbound in this functional, so its volume probably depends on where the relaxation stopped."}, {"methods": ["PBE+D3", "revPBE+D3", "r²SCAN+D3", "HSE06+D3"], "note": "D3's coefficients change steeply with this crystal's size, which may have given it a false cell, energy, modulus or magnetic order."}]}}